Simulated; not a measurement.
{"formula": "RhIr", "space_group": "C2/m", "property": "relaxed structure and formation energy", "method": {"name": "r²SCAN", "program": "our DFT code", "known_error": "On alloys and other crystals with few anions or none in our tests, it missed measured formation enthalpies by 0.05 eV per atom and volumes by 1.5% on average. Its competing phases and elements may have used any of our builds. Put on one zero, their energies agreed within 0.13 meV per atom in nine of ten, but about one magnetic run in fifty ended in another state."}, "notes": ["A learned potential took the relaxation's first steps, and DFT finished it. No distortion of lower symmetry was looked for, except any that an order of spins or orbitals brings, so the crystal may be unstable against one.", "The values with spin–orbit coupling rest on a further run, with no atom moved. All the others leave it out. In our tests on six compounds, our DFT code and VASP differed by 0.01 eV per atom on average in the coupling's effect on the formation energy.", "The hull is built from a list of measured and predicted phases of these elements, in the same method. Most of those were relaxed by a learned potential and then loosely by DFT, which in a few left the potential's cell as it was.", "In our tests the cohesive energies of 22 transition metals missed by 0.4 eV per atom on average, and a compound carries its elements' errors in proportion.", "The states at the Fermi level are averaged over about 0.1 eV.", "The formation energy is relative to fcc Rh and fcc Ir."], "values": {"formation_energy_eV_per_atom": 0.035, "energy_above_hull_meV_per_atom": 62, "cohesive_energy_eV_per_atom": 6.25, "band_gap_eV": 0.0, "states_at_fermi_level_per_eV_per_atom": 1.27, "unenhanced_sommerfeld_coefficient_mJ_per_K2_per_mol_of_atoms": 2.99, "density_g_per_cm3": 17.5, "volume_Å3_per_atom": 14.0, "magnetic_order": "none", "formation_energy_with_spin_orbit_eV_per_atom": 0.022, "band_gap_with_spin_orbit_eV": 0.0, "states_at_fermi_level_with_spin_orbit_per_eV_per_atom": 1.28, "dimensions_of_bonding": 3, "is_polar": false, "nearest_neighbours_Å": {"Ir–Ir": 2.67, "Rh–Rh": 2.67}, "neighbours": {"Rh": "5 Rh (1 at 2.67, 2 at 2.71 and 2 at 2.72 Å) and 7 Ir (3 at 2.70, 2 at 2.71 and 2 at 2.72 Å) [anticuboctahedron]", "Ir": "5 Ir (2 at 2.67 and 3 at 2.71 Å) and 7 Rh (3 at 2.70, 2 at 2.71 and 2 at 2.72 Å) [anticuboctahedron]"}, "lowest_mixture_of_other_formulas": [{"formula": "Rh4Ir5", "space_group": "I4/mmm", "share_of_atoms": 0.75, "formation_energy_eV_per_atom": -0.028, "structure_is_from": "OQMD"}, {"formula": "Rh2Ir", "space_group": "Immm", "share_of_atoms": 0.25, "formation_energy_eV_per_atom": -0.025, "structure_is_from": "Alexandria"}], "energy_above_that_mixture_meV_per_atom": 62}, "structure": {"cell": {"a": 9.953, "b": 2.715, "c": 4.7, "beta": 118.11}, "sites": [["Rh", "4i", 0.1233, 0, 0.4561], ["Ir", "4i", 0.3733, 0, 0.0392]], "relaxed_in": "r²SCAN", "before_relaxation": {"source": "a calculated one from the Alexandria database", "space_group": "C2/m", "cell": {"a": 10.03, "b": 2.744, "c": 4.744, "beta": 118.11}, "sites": [["Rh", "4i", 0.1231, 0, 0.4549], ["Ir", "4i", 0.3733, 0, 0.0401]]}}, "notes_on_the_results": {"notes": ["Another structure of this formula, one from the Materials Project in space group R-3m, lies 60 meV per atom below the crystal. That structure has a formation energy of −0.025 eV per atom and 14.0 Å³ per atom, and is listed with 2 atoms in its primitive cell. On its own mesh of k-points, that structure's gap is zero in r²SCAN.", "No lower state came from starting with parallel or opposed spins."]}, "run_times": {"relaxation_and_ground_state": ["The learned potential PET-MAD, first guess at the structure, which DFT may not use (4 atoms): 15 s on 4 vCPUs (AMD EPYC).", "Our DFT code, r²SCAN single point, 12 runs: from 7 s (4 atoms, 648 k-points, light settings) to 22 s (4 atoms, 648 k-points, spin-polarised, light settings) on 4 vCPUs, summing to 2.8 min.", "Our DFT code, r²SCAN single point, 5 runs (8 atoms, spin-polarised, light settings): from 10 s to 16 s (both of those: 384 k-points) on 16 vCPUs, summing to 63 s.", "Our DFT code, r²SCAN relaxation, 2 runs (4 atoms, 5 steps): 5 s (768 k-points) and 19 s (3,840 k-points) on 16 vCPUs (AMD EPYC).", "Our DFT code, r²SCAN single point with band energies (4 atoms, 972 k-points, bands at 986 k-points): 8 s on 16 vCPUs (AMD EPYC).", "Our DFT code, r²SCAN single point with density of states (4 atoms, 2,916 k-points): 13 s on 16 vCPUs (AMD EPYC).", "Our DFT code, r²SCAN+SOC single point with density of states (4 atoms, 2,916 k-points): 38 s on 16 vCPUs (AMD EPYC).", "Together these used 51 vCPU-minutes."]}}